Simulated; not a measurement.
{"formula": "BiCu3O2(SeO3)2Cl", "space_group": "Pmmn", "property": "the electronic and static permittivities, Born charges and optical vibrations at Γ", "method": {"name": "the dielectric response, starting from the crystal as relaxed in r²SCAN+rVV10", "program": "our DFT code", "run_in": "r²SCAN+rVV10, with HSE06's ε∞", "as_run": ["Our DFT code calculated the vibrations at Γ and the Born charges in r²SCAN+rVV10, from the forces and the Berry phases with atoms moved, for the relaxed crystal, in its magnetic order. Perturbation theory here doesn't take that functional with spin, so the electronic permittivity is HSE06's, on the same structure. In our tests HSE06's electronic permittivity was 5% below the measured one in MnO, and 7 to 25% below PBEsol+U's in four oxides."], "by_quantity": ["birefringence: HSE06, on the structure from r²SCAN+rVV10, of the electrons alone, at long wavelengths; in size", "electronic permittivity: HSE06, on the structure from r²SCAN+rVV10", "refractive index: HSE06, on the structure from r²SCAN+rVV10, of the electrons alone, at long wavelengths"], "in_general": "Perturbation theory gives the electronic permittivity and, except in most magnets, the Born charges. Where it can't take the ground state's functional, another stands in. Harmonic vibrations give the ions' part. Against measurements, r²SCAN's electronic permittivity was typically 5% off (HSE06's 2%), at worst 31% high or 66% low, and the top frequency 3%. Across 120 crystals, r²SCAN's static permittivity was typically 4% off below 20, and 21% above. Our DFT code gives the electrons' response and force constants. A repeat uses VASP. Our own scripts take slopes where runs give only forces or Berry phases, impose symmetry and sum rules, find the modes, and apply Gonze and Lee's formulas."}, "notes": ["Our DFT code calculated the vibrations at Γ and the Born charges in r²SCAN+rVV10, from the forces and the Berry phases with atoms moved, for the relaxed crystal, in its magnetic order. Perturbation theory here doesn't take that functional with spin, so the electronic permittivity is HSE06's, on the same structure. In our tests HSE06's electronic permittivity was 5% below the measured one in MnO, and 7 to 25% below PBEsol+U's in four oxides."], "caution": "Some of these results are doubtful; see the notes after them.", "structure": {"origin_choice": 2, "cell": {"a": 6.296, "b": 9.625, "c": 7.19}, "sites": [["Bi", "2a", 0.25, 0.25, 0.2478], ["Cu", "2a", 0.25, 0.25, 0.7928], ["Cu", "4c", 0, 0, 0], ["Se", "4e", 0.25, 0.5565, 0.6053], ["Cl", "2b", 0.25, 0.75, 0.1437], ["O", "4e", 0.25, 0.1134, 0.9901], ["O", "4e", 0.25, 0.1184, 0.5863], ["O", "8g", 0.0391, 0.5823, 0.7521]], "relaxed_in": "r²SCAN+rVV10", "starting_structure": "a measured one from the Crystallography Open Database"}, "values": {"electronic_permittivity": "3.97 (in HSE06, on the structure from r²SCAN+rVV10)", "static_permittivity": null, "refractive_index": "1.993 (in HSE06, on the structure from r²SCAN+rVV10)", "birefringence": "0.09 (in HSE06, on the structure from r²SCAN+rVV10)", "lowest_optical_vibration_at_Γ_in_cm⁻¹": "15 (in r²SCAN+rVV10)", "highest_vibration_at_Γ_without_the_longitudinal_shift_in_cm⁻¹": "835 (in r²SCAN+rVV10)", "highest_vibration_at_Γ_with_the_longitudinal_shift_in_cm⁻¹": 835}, "notes_on_the_results": {"notes": ["Electronic permittivity ε∞, with the ions held: 4.09 along a, 4.08 along b and 3.74 along c, with a mean of 3.97. Well below the gap and above the vibrations, the mean gives a refractive index of 1.993, and the birefringence is 0.090. Light that passes straight through the layers has indices of 2.021 and 2.023, which differ by 0.003.", "Born charges in e, as means over directions, with their range over an element's sites: Bi +4.95, Cu +1.76 to +1.77, Se +2.77, Cl −1.49, O −1.84 to −1.71.", "The static permittivity is too unsure to count as a result. A polar vibration, at 15 cm⁻¹, is too near zero to tell whether the crystal would distort, since for such a vibration a real frequency under 21 cm⁻¹ can't be told from an imaginary one. As calculated, the static permittivity would be 140 along a, 43.3 along b and 8.63 along c, with a mean of 64.1. The polar vibrations' mean frequency, weighted by what each adds and taken over inverse squares, is only roughly 17 cm⁻¹.", "Optical vibrations at Γ, without the longitudinal shift, run from 15 to 835 cm⁻¹, and number 87. The lowest one's kinetic energy is 74% Cl and 25% Cu, and the highest one's 89% O and 11% Se. With the field that a long polar wave brings, the highest frequency in any direction is 835 cm⁻¹.", "For comparison, the crystal was relaxed again and calculated wholly in PBEsol, with a U of 7 eV on Cu, without dispersion forces. Its volume there is 1.6% larger. That gives a mean electronic permittivity of 4.87 and no firm static one, with the lowest vibration at 69i cm⁻¹."], "on_the_method": {"caveats": ["The static permittivity is too unsure to count as a result. A polar vibration, at 15 cm⁻¹, is too near zero to tell whether the crystal would distort, since for such a vibration a real frequency under 21 cm⁻¹ can't be told from an imaginary one."]}}, "run_times": {"this_calculation": ["Our DFT code, r²SCAN+rVV10 finite-difference Γ-point phonons with their ground state, 2 runs (30 atoms, spin-polarised): 62 min (72 k-points) and 2.8 h (224 k-points) on 16 vCPUs (Intel Xeon).", "Our DFT code, r²SCAN+rVV10 single point with Berry-phase polarisation, 31 runs (30 atoms, 144 k-points, spin-polarised): 2.8 to 16 min each on 16 vCPUs, summing to 3.7 h.", "Our DFT code, HSE06 single point (30 atoms, 24 k-points, spin-polarised): 71 s on 16 vCPUs (AMD EPYC).", "Our DFT code, HSE06 DFPT permittivity and Born charges with their ground state (30 atoms, 24 k-points, spin-polarised): 53 min on 32 vCPUs (AMD EPYC).", "Our DFT code, PBEsol+U single point, 2 runs (30 atoms, 24 k-points, spin-polarised): 37 to 55 s each on 4 vCPUs.", "Our DFT code, PBEsol+U search for the lowest filling of the orbitals (30 atoms, 8 k-points, spin-polarised, light settings): 2.1 min on 4 vCPUs (AMD EPYC).", "Our DFT code, PBEsol+U relaxation, 2 runs (30 atoms, spin-polarised): 17 s (90 k-points, 2 steps) and 27 s (24 k-points, 8 steps) on 16 vCPUs.", "Our DFT code, PBEsol+U single point with band energies, 3 runs (30 atoms, 90 k-points, spin-polarised): from 18 s (bands at 8 k-points) to 28 s (bands at 58 k-points) on 16 vCPUs, summing to 72 s.", "Our DFT code, PBEsol+U DFPT Γ-point phonons, permittivity and Born charges with their ground state (30 atoms, 36 k-points, 144-point k-mesh for the field's response in a reduced basis, spin-polarised): 37 min on 16 vCPUs (AMD EPYC).", "Together these used 160 vCPU-hours."]}}